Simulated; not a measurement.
{"property": "capture of carriers at a defect's level", "host": "monoclinic HfO₂", "formula": "HfO2", "space_group": "P2_1/c", "defect": "an interstitial W", "symbol": "W_i", "level": "(+5/+4)", "series": ["Capture at the levels of W_i in monoclinic HfO₂", "Capture at the (+5/+4) level of W_i in monoclinic HfO₂, alone and with a neighbouring defect", "Capture at the (+5/+4) level of interstitials in monoclinic HfO₂", "Capture at the (+5/+4) level of interstitial W, in several hosts"], "method": "Every value is calculated by DFT, and not measured, in our plane-wave PAW DFT code. Each is under its method's name: the screened hybrid HSE06; DD-r²SCAN, which is r²SCAN with a share of 1/ε∞ = 0.22 of unscreened exact exchange; the middle-range hybrid HISS; or plain r²SCAN, whose gap is too narrow. The cell has 144 sites, on r²SCAN's lattice, with one mean-value k-point and smooth cutoffs centred on 510 eV (HSE06 and HISS) and 540 eV (DD-r²SCAN and r²SCAN). Each charge's start came from a search of many sites, shapes and spins in r²SCAN and HSE06. HSE06 relaxed those starts. To find two states that a downhill path joins, one charge's structure is then given the other charge and relaxed. Each method relaxed both states at those spins, and followed each along the line through the minima, with closed shells kept unpolarised. Lower electronic states were searched for at both minima's structures, and not at the other points. The points take a looser SCF tolerance than the default, which moved a test's energy by under 0.2 meV. Where the carrier leaves its orbital on the defect, the difference of the two curves is extended as a straight line. Levels have Kumagai and Oba's correction (Phys. Rev. B 89, 195205), and count from that method's own band edges. The ions beyond the cell are added, as a second vibration that a point charge displaces, to the relaxation energies, Huang–Rhys factors, light, barriers and cross-sections. Cross-sections follow Alkauskas, Yan and Van de Walle (Phys. Rev. B 90, 075202), on each method's anharmonic curves. All take HSE06's electron–phonon coupling with the bands within 26 meV of the edge, uncorrected for the cell's charge, and a point charge's Sommerfeld factor at HSE06's harmonic mean mass. That analysis is by our own code. There is no spin–orbit coupling, dispersion term, vibrational entropy or narrowing of the gap by vibrations.", "lab_check": {"result": "This kind missed most of the marks that were set before it was compared with measurements. Only its levels passed. The figures are HSE06's, mostly for Si, Ge and GaN, and no gate oxide or silicon nitride was checked.", "levels": "Passed in HSE06 and DD-r²SCAN, and missed in the other two. 55 of 57 were found, and missed by 0.13 eV on average (10% of the gap), and by up to 0.67. DD-r²SCAN's missed by 0.13, HISS's by 0.18 and r²SCAN's by 0.28. Differences within a host missed by 0.14 eV, which is 90% of their mean size, though those over 0.2 eV had the right sign in 93% of pairs. The only three in oxides (Ga₂O₃ and ZnO) were all about 0.4 eV too shallow (34 to 71% of their depth). HSE06's gaps of GaN and AlN are 8% too narrow, and the other hybrids' 5 to 16% too wide. Oxides' gaps may be further off.", "relaxation_energies": "Missed. 20 were too large by 0.17 eV on average (53% of the measured mean), as an offset and not a factor, and the other hybrids' were larger still. In GaN about 0.07 eV of that comes from how the measured ones are defined. Changes within a host were good to 28%, and those over 0.1 eV had the right sign in 96% of pairs. Ten phonon energies were 37% too low, largely as they leave out the ions beyond the cell.", "light": "Missed. All 16 energies were too low, by 0.45 eV on average (17%; DD-r²SCAN's missed by 12% and HISS's by 11%) and by up to 1.3 in ZnO, though changes over 0.2 eV within a host all had the right sign. Ten widths in GaN were within 11% on average, but their order was unreliable.", "cross_sections": "Missed badly. 30 of 44 got a value. The 16 that release under three times their relaxation energy were off by a median factor of 10, and by up to 10⁵. The other 14 were off by a median factor of about 6,000, and by up to 10¹⁰ or more, nearly all too low, as were all 7 at attractive centres.", "barriers": "Missed. The cross-sections' own had a value for only 11, which missed by 0.02 eV on average, or as much as their size. Of the 16 classical barriers on the curves, 8 were under 0.1 eV, and the rest were 0.12 to 2.3 eV. So a high barrier or a small cross-section here doesn't show that the real capture is slow."}, "known_error": "A random sample, of 69 levels of 25 defects, was repeated in HSE06 in a cell about twice as large, at one k-point. In gaps over 2 eV the levels moved by 0.3% of the gap on average, the relaxation energies by 1.5% of their mean and the barriers by 5% of theirs. In narrower gaps those were 1.3%, 7% and 27%, the last mostly in a few cases. Cross-sections typically moved under twofold, but at worst by over 10⁵ (in Ge). By the later, fuller set of those repeats, about one in nine distances between the minima, and one in seven Huang–Rhys factors, moved by 10% or more. Searching 26 crossings in all coordinates changed their barriers by about 20% of their mean, and lowered 5 by over 0.1 eV. In a small cell, VASP's HSE06 repeated 172 sums of the two relaxation energies to 0.3% of their mean in the wider gaps, and to 0.5% in the narrower. In one more it ended in another electronic state, and was 55% higher. A barrier that rests on an extended curve is rough. Searching 47 defects again, with three times the random moves, found a state that was over 0.1 eV lower at 5 of their 154 stable charges (3%), all in oxides.", "definitions": "Q is the mass-weighted distance along the straight line from the higher charge's minimum (x = 0) to the lower's (x = 1). A charge's relaxation energy is its energy at the other's structure above its own minimum. Its phonon energy is from the cell's curvature along Q about that minimum, and its Huang–Rhys factor counts the phonons in its relaxation. A barrier on the curves is the least classical energy at which the two states meet, with the carrier at its band's edge. Tunnelling or a crossing off the line can make a real activation energy far lower, and a repulsive centre's field adds to it. Marcus's is (released − λ)²/4λ, for the mean relaxation energy λ, where the two are within twofold. A capture is inverted if it releases more than the final charge's relaxation energy. Light's energies are vertical ones, between the level and that band's edge. They're given where they lie in the gap and both charges keep the carrier on the defect, and don't show that it glows. A width is at half height, for a Gaussian. It takes one vibration along the line for all those in the cell, and so is narrower than they would give wherever soft and stiff ones both take part. A cross-section is for direct capture by many phonons alone, into one final structure, and is the coefficient over √(3kT/m), with the density-of-states mass. It leaves out capture through excited or hydrogen-like states, other vibrations, Auger capture and light, so a real one can be far larger. The carrier is taken to be in its band, though many oxides trap holes by themselves. A host's atom between the sites, with an empty site beside it, has sometimes just swung aside by about 1 Å, with its bonds whole. A small v is a vacancy.", "notes_with_values_in_HSE06_unless_they_name_another_method": ["In this host HSE06 traps a hole with no defect, about 0.11 eV from its band's edge. So a defect binds one only by as much as its level is deeper than that.", "Some of these results are doubtful; see the notes after them."], "band_gap_eV": {"HSE06": 5.72, "DD-r²SCAN": 6.58, "HISS": 6.58, "r²SCAN": 4.59}, "level_above_valence_band_eV": {"HSE06": 1.86, "DD-r²SCAN": 2.32, "HISS": 2.35, "r²SCAN": 1.23}, "distance_between_the_minima_u½Å": {"HSE06": 1.92, "DD-r²SCAN": 1.92, "HISS": 1.93, "r²SCAN": 1.86}, "longest_move_of_an_atom_Å": {"HSE06": 0.09, "DD-r²SCAN": 0.09, "HISS": 0.1, "r²SCAN": 0.09}, "part_of_each_relaxation_energy_from_ions_beyond_the_cell_eV": 0.28, "states": [{"charge": 5, "net_spin_μB": 1, "relaxation_energy_eV": {"HSE06": 0.83, "DD-r²SCAN": 0.86, "HISS": 0.9, "r²SCAN": 0.78}, "phonon_energy_meV": {"HSE06": 36, "DD-r²SCAN": 36, "HISS": 37, "r²SCAN": 35}, "Huang_Rhys_factor": {"HSE06": 19.0, "DD-r²SCAN": 19.0, "HISS": 20.0, "r²SCAN": 18.0}}, {"charge": 4, "net_spin_μB": 0, "structure_in_HSE06": "One W lies between the sites, with 7 O at 1.95 to 2.27 Å and 1 Hf at 2.51 Å.", "relaxation_energy_eV": {"HSE06": 0.85, "DD-r²SCAN": 0.88, "HISS": 0.91, "r²SCAN": 0.79}, "phonon_energy_meV": {"HSE06": 36, "DD-r²SCAN": 37, "HISS": 38, "r²SCAN": 35}, "Huang_Rhys_factor": {"HSE06": 19.0, "DD-r²SCAN": 20.0, "HISS": 20.0, "r²SCAN": 18.0}}], "electron_capture": {"reaction": "W_i(+5) + e⁻ → W_i(+4)", "centre": "attractive", "energy_released_eV": {"HSE06": 3.86, "DD-r²SCAN": 4.26, "HISS": 4.23, "r²SCAN": 3.36}, "barrier_on_the_curves_eV": {"HSE06": "over 2.5", "DD-r²SCAN": "over 2.5", "HISS": "over 2.5"}, "Marcus's_barrier_eV": {"HSE06": "over 2.5", "DD-r²SCAN": "over 2.5", "HISS": "over 2.5", "r²SCAN": 2.11}, "emitted_light_eV": {"HSE06": 3.02, "DD-r²SCAN": 3.38, "HISS": 3.31, "r²SCAN": 2.57}, "its_width_at_0_K_eV": {"HSE06": 0.49, "DD-r²SCAN": 0.5, "HISS": 0.51, "r²SCAN": 0.48}, "absorbed_light_that_frees_the_carrier_eV": {"HSE06": 4.7, "DD-r²SCAN": 5.12, "HISS": 5.12, "r²SCAN": 4.14}, "doubts_on_the_cross_section": "In HSE06 the capture releases over three times its relaxation energy, where one vibration gives far too little, and other routes usually take over. An attractive centre often captures much faster through its hydrogen-like states.", "direct_multiphonon_cross_section_at_300_K_cm²": {"HSE06": "under 1e-24", "DD-r²SCAN": "under 1e-24", "HISS": "under 1e-24", "r²SCAN": "under 1e-24"}, "in_HSE06": {"coupling_eV_per_u½Å": 0.0032, "coupling_taken_at": "W_i(+4)", "Sommerfeld_factor_at_300_K": 52.0}}, "hole_capture": {"reaction": "W_i(+4) + h⁺ → W_i(+5)", "centre": "repulsive", "energy_released_eV": {"HSE06": 1.86, "DD-r²SCAN": 2.32, "HISS": 2.35, "r²SCAN": 1.23}, "barrier_on_the_curves_eV": {"r²SCAN": 0.07}, "Marcus's_barrier_eV": {"HSE06": 0.31, "DD-r²SCAN": 0.61, "HISS": 0.58, "r²SCAN": 0.06}, "emitted_light_eV": {"HSE06": 1.02, "DD-r²SCAN": 1.46, "HISS": 1.45, "r²SCAN": 0.45}, "its_width_at_0_K_eV": {"HSE06": 0.49, "DD-r²SCAN": 0.49, "HISS": 0.5}, "absorbed_light_that_frees_the_carrier_eV": {"HSE06": 2.7, "DD-r²SCAN": 3.2, "HISS": 3.26, "r²SCAN": 2.02}, "doubts_on_the_cross_section": "A point charge overstates the repulsion of so heavy or weakly screened a carrier.", "direct_multiphonon_cross_section_at_300_K_cm²": {"HSE06": "under 1e-24", "DD-r²SCAN": "under 1e-24", "HISS": "under 1e-24", "r²SCAN": "under 1e-24"}, "in_HSE06": {"coupling_eV_per_u½Å": 0.0098, "coupling_taken_at": "W_i(+5)", "Sommerfeld_factor_at_300_K": 8.4e-10}}, "agreement_between_methods": {"the_level_lies": {"in the gap's lower half": "HSE06, DD-r²SCAN, HISS and r²SCAN"}, "the_lower_barrier_on_the_curves_is": {"the hole's": "HSE06, DD-r²SCAN, HISS and r²SCAN"}, "the_electron's_capture_is": {"inverted": "HSE06, DD-r²SCAN, HISS and r²SCAN"}, "the_hole's_capture_is": {"inverted": "HSE06, DD-r²SCAN, HISS and r²SCAN"}, "range_of_λ_among_the_hybrids_as_percent_of_its_mean": 7}, "atoms_in_HSE06": {"orbital_that_takes_the_carrier": "By Löwdin's projections at x = 0.5 and one k-point, which can make like atoms differ, it has 54% on W1 (mostly d) and 15% on Hf1 (mostly d), and 1% on the half of the atoms that is furthest from the defect.", "bonds_and_near_distances_that_change_most_Å_from_+5_to_+4": ["Hf3–O7 2.686 → 2.564", "O3–Hf2 2.625 → 2.531", "Hf1–W1 2.585 → 2.506", "Hf1–O7 2.327 → 2.264", "O7–W1 2.213 → 2.269", "Hf1–O8 1.983 → 2.038"], "columns": "atom | place at x = 0, in Å from the defect's middle | move to x = 1, in Å | moments at x = 0 and 1, in μB | Bader charges likewise", "nearest_atoms": ["W1 | 0.00 0.00 0.00 | 0.02 0.01 0.01 | 0.58 0.00 | 2.73 2.38", "O1 | -1.19 -1.40 0.48 | -0.01 -0.02 0.00 | 0.04 0.00 | -1.27 -1.30", "O2 | -0.72 1.10 1.41 | -0.02 0.05 0.03 | 0.04 0.00 | -1.28 -1.31", "O3 | 1.46 -1.15 -0.59 | 0.05 -0.01 0.05 | 0.03 0.00 | -1.31 -1.33", "O4 | -0.31 1.71 -0.97 | 0.00 0.05 0.00 | 0.04 0.00 | -1.28 -1.30", "O5 | -0.71 -0.57 -1.81 | 0.02 -0.01 -0.03 | 0.02 0.00 | -1.30 -1.31", "O6 | 0.92 -0.84 1.74 | 0.00 -0.01 0.03 | 0.00 0.00 | -1.36 -1.36", "O7 | 1.83 1.24 -0.15 | 0.06 0.04 -0.05 | 0.02 0.00 | -1.37 -1.38", "Hf1 | 1.19 0.46 -2.25 | -0.03 0.00 0.07 | 0.12 0.00 | 2.62 2.54", "Hf2 | 2.87 0.03 1.28 | -0.02 -0.01 -0.03 | 0.01 0.00 | 2.76 2.75", "O8 | 2.63 1.66 -2.89 | 0.01 0.00 -0.01 | 0.01 0.00 | -1.38 -1.40", "Hf3 | 3.27 3.11 -1.43 | -0.03 -0.03 0.00 | 0.00 0.00 | 2.76 2.76"]}, "curves_in_HSE06": {"columns": "x | Q in u½Å | the cell's energy in eV above its own minimum, of W_i(+5) | of W_i(+4). Brackets mark a point that the curve leaves out, as one charge's electrons are changing their state there or before it, and a dash one that wasn't obtained.", "points": ["-2.15 | -4.12 | 2.601 | 5.426", "-1.58 | -3.03 | 1.402 | 3.690", "-1.04 | -1.99 | 0.602 | 2.319", "-0.50 | -0.96 | 0.141 | 1.270", "0.00 | 0.00 | 0.000 | 0.565", "0.25 | 0.48 | 0.035 | 0.318", "0.50 | 0.96 | 0.138 | 0.142", "0.75 | 1.44 | 0.310 | 0.035", "1.00 | 1.92 | 0.551 | 0.000", "1.50 | 2.87 | 1.227 | 0.141", "2.02 | 3.88 | 2.231 | 0.602", "2.56 | 4.90 | 3.545 | 1.402", "3.12 | 5.97 | (5.019) | 2.602"]}, "host_crystal": {"primitive_cell_Å": ["5.1136 0.0000 -0.0068", "0.0000 5.1816 0.0000", "-0.8647 0.0000 5.2237"], "supercell_matrix": [[-1, 2, -1], [1, 2, 1], [2, -1, -1]], "nearest_image_Å": 12.4, "means_over_directions_in_r²SCAN": {"optical_permittivity": 4.55, "static_permittivity": 17.6, "mean_longitudinal_optical_phonon_meV": 83}, "masses_of_one_band_and_valley_in_HSE06": {"electron": {"density_of_states": 1.6, "harmonic_mean": 1.3}, "hole": {"density_of_states": 3.1, "harmonic_mean": 2.7}}}, "notes_on_the_results": {"notes_with_values_in_HSE06_unless_they_name_another_method": ["In the search for starts W_i(+4) had another spin within 0.1 eV, so its spin is undecided.", "In HSE06, DD-r²SCAN, HISS and r²SCAN the charge correction of W_i(+5) is large or fits poorly, so the level is less sure.", "In HSE06, DD-r²SCAN and HISS the charge correction of W_i(+4) is large or fits poorly, so the level is less sure."]}, "run_times": ["HSE06 relaxation and search for lower electronic states in our DFT code, 3 runs (145 atoms): 35 to 49 s each on one H100.", "HSE06 in our DFT code: both charges' relaxations, the points of both curves, and the searches for lower electronic states (145 atoms): 422 s on one H100.", "HSE06 relaxation of the perfect supercell, and band edges in the primitive cell, in our DFT code (144 atoms): 19 s on one H200.", "HSE06 electron–phonon couplings with the band edges in our DFT code (145 atoms): 168 s on one H100.", "DD-r²SCAN in our DFT code: both charges' relaxations, the points of both curves, and the searches for lower electronic states (145 atoms): 571 s on one H100.", "DD-r²SCAN relaxation of the perfect supercell, and band edges in the primitive cell, in our DFT code (144 atoms): 17 s on one H200.", "HISS in our DFT code: both charges' relaxations, the points of both curves, and the searches for lower electronic states (145 atoms): 464 s on one H100.", "HISS relaxation of the perfect supercell, and band edges in the primitive cell, in our DFT code (144 atoms): 49 s on one H200.", "r²SCAN in our DFT code: both charges' relaxations, the points of both curves, and the searches for lower electronic states (145 atoms): 2,274 s on 32 vCPUs (Intel Xeon).", "r²SCAN relaxation of the perfect supercell, and band edges in the primitive cell, in our DFT code (144 atoms): 20 s on 32 vCPUs (AMD EPYC)."]}